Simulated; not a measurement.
{"material": "amorphous SiO₂/largely crystalline HfO₂ with an oxide layer of 75% Dy and 25% Sr", "family": "dipole layers between amorphous silica and largely crystalline hafnia", "design": {"dopant": "Dy", "codopant": "Sr", "share": 25}, "added_cations_1e14_per_cm2": {"Dy": 5.44, "Sr": 1.81}, "method": "Learned potentials made this structure. NEP89 quenched the two films, and PET-MAD relaxed them, and then, with every mass set to 25 u, melted the middle of the stack at 5000 K, held it at 3200 K for 4.5 ps, cooled it to 1400 K in 9 ps and then to 100 K, and relaxed it. r²SCAN in our DFT code at 500 eV (PAW, Γ point, dipole correction) then relaxed it for up to 12 steps, towards 0.12 eV/Å. Atoms tagged 0 stayed where the potentials put them, and those tagged 2 moved as one body. The undoped stacks' and crystalline oxides' values were calculated beforehand in our DFT code, with the same PAW files. A threshold shift is the vacuum step of a blank, which is the same stack with a layer of HfO₂, less this stack's. The learned potential is poor for open 4f shells, so it melted Y in place of Dy, and only the DFT relaxation tells the two apart. There Dy is trivalent, with its 4f electrons held in the core, so their levels are left out of the gap.", "check_against_measurements": "This method missed its check: for six elements, differences between mean shifts were 0.32 V off, where 0.25 was allowed and predicting no change gives 0.44. That supports a large change's direction, and not its size. The other quantities are unchecked. Measured with Dy alone, in other stacks: about −0.25 V from a 1 nm cap, of which an unknown share reached the interface (Van Elshocht et al., Journal of Vacuum Science and Technology B 27, 209, 2009). Measured with Sr alone, in other stacks: the most negative of five caps of unknown dose (Kirsch et al., Applied Physics Letters, 2008), whose shifts were 0.25 to 0.6 V in size (Sivasubramani et al., VLSI Symposium 2007).", "limits": "There is no silicon channel, gate metal or fixed charge, and the layer was put at the interface by hand. The potentials have no explicit long-range electrostatics. PET-MAD's energies favour large dipoles more than r²SCAN's do, so it probably exaggerates differences between layers. The slab's free faces can set its gap. The melt's height is fixed by an assumed volume for each oxide, which the added thickness mostly repeats.", "note": "This is one small glass. Its step scatters from glass to glass by 0.6 to 1.2 V, depending on the layer, so only the mean of many is a prediction. A state's shares are as our DFT code divides it among the atoms, and another division would give other shares.", "caution": "Some of these results are doubtful; see the notes after them.", "zero_of_the_shifts": "The blank only adds HfO₂ to HfO₂, which should shift nothing, yet its vacuum step lies 0.26 ± 0.05 V from that of the stack with no layer, for an unknown cause. So the zero of these shifts is unsure by about that much, and those from the blank were mostly more negative than the measured ones.", "threshold_shift_of_all_cells_V": {"mean": -0.654, "standard_error": 0.077, "cells": 128, "mean_from_the_stack_with_no_layer": -0.39}, "r2SCAN": {"vacuum_step_hafnia_less_silica_eV": -0.459, "slab_gap_eV": 4.127, "highest_filled_state_shares": {"O": 0.95, "Si": 0.0, "Hf": 0.05, "Dy": 0.0, "Sr": 0.0}, "lowest_empty_state_shares": {"O": 0.57, "Si": 0.04, "Hf": 0.3, "Dy": 0.08, "Sr": 0.02}, "threshold_shift_V": -1.185, "largest_force_left_eV_per_angstrom": 0.103, "dopants": {"Dy": {"effective_coordination_number": 5.36, "oxygen_bond_angstrom": 2.294, "share_of_its_oxygens_on_Si": 0.46, "share_of_its_oxygens_on_Hf": 0.64}, "Sr": {"effective_coordination_number": 4.7, "oxygen_bond_angstrom": 2.565, "share_of_its_oxygens_on_Si": 0.7, "share_of_its_oxygens_on_Hf": 0.3}}, "Si_O_Si_bridges": 40, "oxygens_on_one_Si": 16, "O_O_bonds": 0}, "structure_from_the_learned_potentials": {"cell_angstrom": [10.5, 10.5, 29.0], "elements": "O O O O O O Si Si Si O O O Si O Si Si Si Si O O O O O Si O O O Si O O Si O O O Si O O O Si O O Si O O O O O Si Si O Si O O O O O Si O O Si O Si O Si Si Si O O Si O O O O Hf Hf O Hf Hf O O Hf O O O Hf O O O O O O O Hf O Hf O O O O O Hf Hf O O O Hf Hf Hf O Hf O Hf O O O Hf O Hf O O O O O Hf O O O O O Hf O O Hf O Hf O O O Hf O O Hf Hf O Dy O Dy O O O O Dy O O Dy Dy Sr O Dy O O O Sr", "tags": "1100110000001101000110000111010110110110110000010000101110000101010101111222211212222121212221212122212221121111211212122121111222121111111122121111111111111111111", "positions_angstrom": [[2.509, 4.625, 12.864], [3.372, 5.55, 10.642], [2.245, 6.961, 5.843], [9.739, 0.756, 5.057], [1.857, 8.573, 12.157], [9.76, 8.31, 12.782], [4.377, 3.445, 6.625], [8.325, 4.834, 6.405], [2.793, 5.748, 6.772], [3.972, 4.904, 5.992], [1.731, 2.239, 8.695], [9.006, 8.667, 5.384], [6.074, 9.684, 11.898], [6.546, 8.194, 11.57], [6.05, 4.673, 8.633], [0.554, 9.17, 13.041], [5.438, 9.182, 6.461], [8.047, 7.608, 6.182], [8.058, 1.578, 6.828], [3.726, 0.762, 8.901], [3.458, 8.113, 10.186], [2.16, 9.079, 7.594], [0.265, 2.458, 6.633], [9.608, 6.411, 8.416], [4.755, 3.789, 8.185], [6.832, 4.107, 9.969], [6.967, 5.174, 17.923], [2.222, 9.176, 10.697], [3.973, 8.956, 5.786], [5.097, 6.318, 16.256], [6.451, 1.424, 6.705], [0.396, 0.206, 12.585], [4.883, 3.777, 11.895], [10.213, 9.863, 7.264], [9.975, 1.497, 12.495], [9.379, 1.759, 11.035], [1.187, 9.284, 5.186], [5.491, 6.132, 9.246], [7.66, 0.432, 14.112], [9.506, 5.06, 7.518], [9.316, 6.017, 9.96], [3.338, 4.171, 11.569], [5.422, 9.258, 8.104], [1.712, 4.614, 7.243], [3.032, 2.526, 6.511], [6.487, 8.022, 6.055], [5.645, 2.652, 5.993], [3.945, 6.625, 9.552], [9.346, 2.083, 5.967], [3.34, 6.514, 8.084], [2.411, 8.58, 6.058], [6.914, 4.845, 7.252], [1.069, 9.276, 14.559], [8.411, 7.38, 7.79], [0.861, 9.237, 9.779], [2.467, 0.283, 10.876], [2.678, 1.544, 9.842], [0.404, 7.352, 8.187], [8.251, 6.157, 5.468], [1.647, 2.975, 7.266], [6.047, 0.08, 5.902], [6.297, 5.24, 16.4], [5.942, 1.275, 8.238], [6.374, 4.313, 11.602], [10.173, 9.781, 5.643], [5.194, 0.104, 9.016], [8.738, 3.546, 5.484], [5.698, 10.471, 10.514], [0.667, 8.96, 8.208], [8.922, 1.48, 13.797], [7.611, 5.676, 15.529], [7.324, 10.416, 12.622], [3.773, 1.116, 19.082], [2.064, 4.418, 22.411], [9.062, 4.411, 22.417], [0.313, 0.276, 22.119], [0.318, 7.001, 23.512], [5.696, 0.346, 18.622], [5.128, 9.994, 16.923], [7.316, 5.526, 22.132], [0.012, 8.155, 19.803], [7.316, 0.277, 22.126], [5.567, 5.857, 23.943], [0.297, 2.998, 21.928], [3.814, 1.748, 23.512], [2.025, 9.21, 20.116], [2.063, 0.608, 23.929], [7.524, 3.436, 12.314], [5.561, 3.046, 23.896], [5.268, 7.653, 18.907], [2.073, 8.301, 23.875], [3.832, 8.25, 21.924], [0.309, 1.749, 23.511], [9.667, 3.978, 15.336], [3.823, 7.003, 23.512], [1.416, 6.142, 15.134], [9.068, 8.298, 23.889], [8.092, 9.787, 15.166], [2.069, 5.861, 23.935], [2.056, 3.048, 23.878], [5.568, 9.663, 22.408], [0.487, 4.15, 19.488], [9.064, 0.603, 23.937], [3.817, 0.277, 22.117], [5.573, 8.299, 23.887], [7.418, 3.811, 19.328], [4.468, 8.08, 17.009], [5.567, 4.412, 22.42], [10.079, 7.882, 16.55], [4.049, 3.108, 19.711], [3.837, 4.123, 18.133], [7.266, 8.322, 19.714], [5.559, 0.603, 23.935], [5.595, 4.312, 20.303], [2.79, 7.102, 17.614], [7.312, 1.749, 23.519], [1.06, 2.199, 18.616], [9.064, 9.662, 22.41], [9.767, 5.322, 12.722], [9.071, 5.856, 23.941], [3.822, 2.998, 21.931], [9.115, 4.429, 20.313], [3.82, 5.525, 22.127], [1.597, 8.019, 15.948], [3.556, 8.201, 15.187], [7.506, 9.676, 18.164], [9.998, 0.919, 16.504], [9.055, 3.046, 23.895], [7.31, 2.996, 21.934], [2.066, 9.667, 22.404], [5.83, 9.789, 20.271], [0.314, 5.524, 22.126], [1.846, 0.191, 18.658], [2.318, 4.169, 20.313], [0.111, 2.766, 16.735], [8.81, 7.175, 18.97], [8.927, 9.307, 20.411], [1.067, 6.445, 19.719], [0.691, 4.534, 13.933], [0.767, 4.756, 17.62], [0.312, 8.248, 21.926], [7.32, 7.003, 23.518], [9.129, 9.688, 16.869], [7.322, 8.247, 21.929], [2.884, 4.923, 16.484], [6.518, 5.772, 12.218], [7.582, 3.41, 14.526], [0.279, 2.904, 12.745], [9.069, 3.49, 18.006], [6.52, 1.405, 14.699], [0.09, 9.671, 18.452], [3.229, 7.046, 19.9], [5.784, 3.866, 15.76], [2.834, 2.837, 10.81], [9.223, 5.811, 17.017], [9.369, 3.877, 11.088], [4.104, 0.293, 14.83], [2.453, 9.715, 17.101], [8.384, 7.038, 11.859], [4.804, 9.645, 12.895], [6.298, 2.2, 18.907], [1.698, 3.287, 15.508], [4.393, 7.271, 12.965]]}, "structure_after_r2SCAN": {"cell_angstrom": [10.5, 10.5, 29.0], "elements": "O O O O O O Si Si Si O O O Si O Si Si Si Si O O O O O Si O O O Si O O Si O O O Si O O O Si O O Si O O O O O Si Si O Si O O O O O Si O O Si O Si O Si Si Si O O Si O O O O Hf Hf O Hf Hf O O Hf O O O Hf O O O O O O O Hf O Hf O O O O O Hf Hf O O O Hf Hf Hf O Hf O Hf O O O Hf O Hf O O O O O Hf O O O O O Hf O O Hf O Hf O O O Hf O O Hf Hf O Dy O Dy O O O O Dy O O Dy Dy Sr O Dy O O O Sr", "tags": "1100110000001101000110000111010110110110110000010000101110000101010101111222211212222121212221212122212221121111211212122121111222121111111122121111111111111111111", "positions_angstrom": [[2.627, 4.552, 12.835], [3.438, 5.511, 10.617], [2.245, 6.961, 5.843], [9.739, 0.756, 5.057], [1.907, 8.517, 12.127], [9.797, 8.273, 12.694], [4.377, 3.445, 6.625], [8.325, 4.834, 6.405], [2.793, 5.748, 6.772], [3.972, 4.904, 5.992], [1.731, 2.239, 8.695], [9.006, 8.667, 5.384], [6.119, 9.584, 11.799], [6.564, 8.107, 11.383], [6.05, 4.673, 8.633], [0.596, 9.11, 12.993], [5.438, 9.182, 6.461], [8.047, 7.608, 6.182], [8.058, 1.578, 6.828], [3.717, 0.747, 8.823], [3.484, 8.091, 10.161], [2.16, 9.079, 7.594], [0.265, 2.458, 6.633], [9.608, 6.411, 8.416], [4.755, 3.789, 8.185], [6.862, 4.099, 9.935], [7.074, 4.972, 17.749], [2.255, 9.146, 10.676], [3.973, 8.956, 5.786], [5.165, 6.115, 16.091], [6.451, 1.424, 6.705], [0.492, 0.136, 12.491], [4.962, 3.7, 11.843], [10.213, 9.863, 7.264], [10.055, 1.409, 12.345], [9.454, 1.674, 10.891], [1.187, 9.284, 5.186], [5.515, 6.135, 9.216], [7.777, 0.271, 13.968], [9.506, 5.06, 7.518], [9.329, 6.0, 9.946], [3.426, 4.117, 11.526], [5.422, 9.258, 8.104], [1.712, 4.614, 7.243], [3.032, 2.526, 6.511], [6.487, 8.022, 6.055], [5.645, 2.652, 5.993], [3.975, 6.616, 9.535], [9.346, 2.083, 5.967], [3.34, 6.514, 8.084], [2.411, 8.58, 6.058], [6.914, 4.845, 7.252], [1.058, 9.19, 14.527], [8.411, 7.38, 7.79], [0.878, 9.23, 9.777], [2.531, 0.249, 10.833], [2.702, 1.516, 9.804], [0.404, 7.352, 8.187], [8.251, 6.157, 5.468], [1.647, 2.975, 7.266], [6.047, 0.08, 5.902], [6.375, 5.047, 16.244], [5.942, 1.275, 8.238], [6.446, 4.258, 11.575], [10.173, 9.781, 5.643], [5.186, 0.101, 8.998], [8.738, 3.546, 5.484], [5.668, 10.47, 10.498], [0.667, 8.96, 8.208], [9.01, 1.354, 13.645], [7.68, 5.485, 15.359], [7.418, 10.278, 12.477], [3.965, 0.896, 18.904], [2.253, 4.129, 22.208], [9.25, 4.123, 22.214], [0.501, -0.012, 21.916], [0.506, 6.713, 23.309], [5.885, 0.114, 18.449], [5.31, 9.766, 16.758], [7.504, 5.238, 21.929], [0.198, 7.927, 19.587], [7.504, -0.011, 21.923], [5.755, 5.569, 23.74], [0.485, 2.709, 21.725], [4.002, 1.46, 23.309], [2.2, 8.949, 19.913], [2.251, 0.32, 23.726], [7.612, 3.364, 12.232], [5.75, 2.757, 23.693], [5.36, 7.406, 18.716], [2.261, 8.013, 23.672], [4.02, 7.962, 21.72], [0.497, 1.461, 23.308], [9.785, 3.838, 15.185], [4.011, 6.715, 23.308], [1.489, 6.013, 14.999], [9.257, 8.01, 23.686], [8.225, 9.594, 14.974], [2.257, 5.573, 23.732], [2.244, 2.759, 23.675], [5.756, 9.374, 22.204], [0.665, 4.063, 19.307], [9.253, 0.315, 23.734], [4.005, -0.011, 21.914], [5.761, 8.011, 23.684], [7.592, 3.582, 19.125], [4.564, 7.892, 16.841], [5.756, 4.124, 22.216], [10.164, 7.664, 16.389], [4.189, 2.894, 19.502], [3.962, 3.916, 17.929], [7.46, 8.067, 19.525], [5.748, 0.314, 23.732], [5.756, 4.042, 20.089], [2.863, 6.963, 17.461], [7.5, 1.461, 23.316], [1.257, 1.992, 18.388], [9.252, 9.374, 22.207], [9.842, 5.245, 12.61], [9.259, 5.567, 23.738], [4.01, 2.71, 21.727], [9.285, 4.183, 20.125], [4.008, 5.237, 21.924], [1.676, 7.861, 15.832], [3.614, 8.018, 15.042], [7.677, 9.418, 17.971], [10.022, 0.784, 16.359], [9.244, 2.758, 23.692], [7.498, 2.708, 21.731], [2.254, 9.378, 22.2], [6.019, 9.523, 20.074], [0.502, 5.235, 21.923], [2.021, 0.005, 18.492], [2.503, 3.957, 20.121], [0.259, 2.586, 16.58], [8.976, 6.912, 18.788], [9.115, 9.049, 20.193], [1.194, 6.171, 19.514], [0.758, 4.429, 13.813], [0.928, 4.565, 17.411], [0.5, 7.96, 21.723], [7.508, 6.714, 23.315], [9.265, 9.503, 16.678], [7.51, 7.959, 21.726], [2.993, 4.756, 16.289], [6.571, 5.703, 12.218], [7.705, 3.232, 14.435], [0.347, 2.827, 12.581], [9.217, 3.348, 17.791], [6.649, 1.23, 14.592], [0.29, 9.438, 18.219], [3.423, 6.794, 19.727], [5.866, 3.676, 15.596], [2.909, 2.798, 10.763], [9.328, 5.601, 16.819], [9.426, 3.811, 10.993], [4.232, 0.206, 14.777], [2.639, 9.62, 16.908], [8.421, 6.977, 11.82], [4.898, 9.526, 12.847], [6.584, 1.93, 18.662], [1.814, 3.13, 15.317], [4.458, 7.168, 12.891]]}, "notes_on_the_results": {"known_limit": "Where our DFT code holds a lanthanide's 4f shell in the core, it uses pslibrary's PAW files with an added f projector. That projector was set by agreement with VASP, so a repeat in VASP isn't wholly independent. "}, "run_times": ["melt and quench of 2 cells with the learned potential PET-MAD, 64 runs (163 atoms): 3,008 to 5,317 s each on 4 vCPUs (AMD EPYC, Intel Xeon).", "r²SCAN relaxation in our DFT code, 128 runs (163 atoms): 132 to 800 s each on 16 vCPUs (AMD EPYC, Intel Xeon).", "HSE06 single point in our DFT code, 4 runs (163 atoms): 485 to 1,202 s each on 16 vCPUs (AMD EPYC, Intel Xeon)."]}